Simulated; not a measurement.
{"formula": "Ag2SnF6", "space_group": "P4_2/mnm", "property": "electric field gradients and quadrupole couplings", "method": {"name": "r²SCAN", "program": "dft", "known_error": "In our tests on 74 crystals, 83 quadrupole couplings of various elements lay typically 10% from the measured ones, and within 25% four times in five, though small ones can be far off."}, "notes": ["The gradients are for atoms at rest. Vzz is the tensor's principal value of largest size. A site's number counts its element's sites in the structure's order.", "Spin–orbit coupling is left out, which can move the gradients at and beside Sn. In our tests it moved some heavy elements' by next to nothing, and Bi's in Bi₂Se₃ by over half.", "The remaining notes are on the crystal's structure and ground state.", "r²SCAN puts Cu's and Ag's filled d levels too high, so such a compound's gap is typically 1 to 2 eV too narrow, and can close."], "caution": "Some of these results are doubtful; see the notes after them.", "values": {"sites": {"Ag": {"Vzz_1e21_V_per_m2": -2.07, "asymmetry": 0.93, "Vzz_axis": "at right angles to c (towards a neighbouring F)"}, "Sn": {"Vzz_1e21_V_per_m2": 2.32, "asymmetry": 0.24}, "F1": {"Vzz_1e21_V_per_m2": 12.2, "asymmetry": 0.31}, "F2": {"Vzz_1e21_V_per_m2": 11.1, "asymmetry": 0.46}}}, "structure": {"cell": {"a": 5.289, "c": 10.532}, "sites": [["Ag", "4e", 0, 0, 0.3382], ["Sn", "2a", 0, 0, 0], ["F", "4f", 0.2639, 0.2639, 0], ["F", "8j", 0.3186, 0.3186, 0.3628]], "relaxed_in": "r²SCAN", "starting_structure": "a calculated one from the Alexandria database"}, "ground_state": {"method": "r²SCAN", "program": "dft", "energy_above_hull_meV_per_atom": 9, "magnetic_order": "none"}, "notes_on_the_results": {"notes": ["By Löwdin's projections, Ag's d orbitals hold 9.97 electrons, and dxy + dx²−y² − (dxz + dyz)/2 − dz² is 0.00, with z along the axis of Vzz. These counts move charge from anions to cations, so they compare only between sites with like neighbours, and to about 0.03 electron. A positive imbalance makes Vzz more positive, but uneven p orbitals, which aren't counted, often outweigh it.", "Where the asymmetry is near 1, Vzz's sign and axis say little.", "The remaining notes are on the crystal's structure and ground state.", "The crystal lies 9 meV per atom above another structure of this formula, one from our own calculations in space group C2/m."]}, "run_times": {"this_property": ["r²SCAN single point with electric field gradients (18 atoms, 128 k-points): 16 s on 4 vCPUs (AMD EPYC).", "r²SCAN single point (18 atoms, 128 k-points): 22 s on 4 vCPUs (AMD EPYC).", "Together these used 2.5 vCPU-minutes."]}}